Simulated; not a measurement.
{"formula": "ScMgPd2Ga2", "space_group": "P-3m1", "property": "surface energy and work function", "of": {"face": "(1 0 -1 0)", "terminations": ["ScMg, with PdGa at 1.26 Å beneath it as cut", "PdGa, with PdGa at 1.26 Å beneath it as cut"]}, "method": {"name": "r²SCAN on a slab", "program": "dft", "known_error": "In our r²SCAN tests, work functions were 0.2 eV too low on average and up to 0.7 (37 faces of 16 crystals), and five elements' mean surface energies within 21% of measurement; compounds' are untested."}, "notes": ["The surface stress is rough: in our test on one face of a metal, it went from 0.8 to 1.9 N/m with the mesh and the thickness.", "The slab's two sides differ, so its energy and stress are their means, and any pair of numbers is in the order of the terminations.", "The slab is bare and stoichiometric. A learned potential (PET-OMat) chose its cut and starting positions, from which r²SCAN relaxed it, with its middle held. A reconstruction may have been missed, and no other thickness was tried."], "structure": {"cell": {"a": 4.376, "c": 6.055}, "sites": [["Sc", "1a", 0, 0, 0], ["Mg", "1b", 0, 0, 0.5], ["Pd", "2d", "1/3", "2/3", 0.2623], ["Ga", "2d", "1/3", "2/3", 0.7453]], "relaxed_in": "r²SCAN", "starting_structure": "a calculated one from the Alexandria database", "slab": {"atoms": 24, "thickness_A": 15.2, "surface_cell": {"a": 4.38, "b": 6.05, "gamma": 90.0}}}, "values": {"mean_surface_energy_J_per_m2": 1.5, "work_function_eV": [3.31, 4.33], "mean_tensile_surface_stress_averaged_over_directions_N_per_m": 0.6, "outer_atoms_move_out_from_slab_middle_A": [{"Mg": -0.05, "Sc": -0.49}, {"Pd": -0.28, "Ga": -0.05}]}, "ground_state": {"method": "r²SCAN", "program": "dft", "energy_above_hull_meV_per_atom": 48, "magnetic_order": "none"}, "notes_on_the_results": {"notes": ["The cut breaks 11.3 Mg–Ga (2.93 Å), 11.3 Mg–Pd (2.91 Å), 11.3 Sc–Ga (2.96 Å), 11.3 Sc–Pd (2.98 Å) and 7.5 Pd–Ga (2.53 Å) bonds per nm², for the two new faces together.", "Another cut of this face gives 1.54 J/m², as the mean of its two sides.", "Another cut of this face gives 1.63 J/m²."]}, "run_times": {"this_property": ["The learned potential PET-OMat, first guess at the structure, which DFT may not use (6 atoms): 11 s on 4 vCPUs (AMD EPYC).", "The learned potential PET-OMat, screening and relaxations of candidate slabs, 3 runs (at most 112 atoms): from 53 s (1 face) to 3.5 min (13 faces) on 16 vCPUs, summing to 5.7 min.", "r²SCAN relaxation in a fixed cell, 7 runs (cell with vacuum): from 35 s (18 atoms, 81 k-points, 5 steps) to 2.6 min (60 atoms, 27 k-points, 5 steps) on 16 vCPUs (Intel Xeon), summing to 11 min.", "r²SCAN single point, 10 runs: from 20 s (18 atoms, 169 k-points, cell with vacuum) to 4.0 min (48 atoms, 63 k-points, cell with vacuum) on 16 vCPUs, summing to 13 min.", "r²SCAN single point, 3 runs (6 atoms): from 26 s (1,859 k-points) to 2.0 min (2,184 k-points) on 4 vCPUs (Intel Xeon), summing to 4.4 min.", "Together these used 8.2 vCPU-hours.", "These runs were for 7 cuts of its faces together."]}}